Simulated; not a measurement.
{"formula": "Li6PS5I", "space_group": "Cc", "property": "vacancy", "of": {"defect": "Li vacancy", "site": ["Li", "4a", 0.2048, 0.3162, 0.0106], "charge": 0}, "method": {"name": "r²SCAN supercell, relaxed in a fixed cell", "program": "dft", "known_error": "In 25 pure metals the vacancy's energy was 0.3 eV from the measured one on average and up to 1.1 eV off, and five vacancies other than O's in compounds with a gap were 0.2 to 1.1 eV too low; no alloy or metallic compound was checked, and of magnetic compounds only two oxides, whose O vacancies were 0.3 and 0.9 eV too high."}, "notes": ["It is in a supercell of 78 atoms that repeats every 12.3 Å.", "In the compound the chemical potential of Li is at most its element's, and wherever it is lower, the vacancy costs less by as much.", "Only the neutral defect was calculated, though in a crystal with a gap a charged one may cost less.", "An element's sites are numbered in the order in which the structure lists them.", "The values leave out spin–orbit coupling.", "The remaining notes are on the crystal's structure and ground state.", "The gap in r²SCAN is typically 20 to 30% too narrow, by our tests."], "caution": "The crystal's structure or ground state is in some doubt; see the notes after the results.", "values": {"formation_energy_with_its_atom_put_in_its_element_eV": 3.73, "the_same_with_no_atom_moved_eV": 3.95, "element_as": "bcc Li (space group Im-3m)", "change_of_net_moment_muB": 1.0}, "structure": {"cell": {"a": 12.497, "b": 7.227, "c": 12.294, "beta": 109.38}, "sites": [["Li", "4a", 0.0223, -0.0108, 0.001], ["Li", "4a", 0, 0.4906, 0.5], ["Li", "4a", 0.194, 0.0618, 0.2673], ["Li", "4a", 0.1922, 0.4533, 0.2646], ["Li", "4a", 0.2048, 0.3162, 0.0106], ["Li", "4a", 0.4194, 0.2504, 0.6729], ["P", "4a", 0.4572, 0.2546, 0.2397], ["S", "4a", 0.0841, 0.2554, 0.1168], ["S", "4a", 0.1314, 0.2433, 0.8025], ["S", "4a", 0.3973, 0.0197, 0.2933], ["S", "4a", 0.3981, 0.4864, 0.2972], ["S", "4a", 0.405, 0.2591, 0.063], ["I", "4a", 0.2015, 0.266, 0.4827]], "relaxed_in": "r²SCAN", "starting_structure": "a calculated one from the Materials Project"}, "ground_state": {"method": "r²SCAN", "program": "dft", "energy_above_hull_meV_per_atom": 0, "magnetic_order": "none"}, "notes_on_the_results": {"notes": ["Of the sites that DFT relaxed, the cheapest is Li5.", "Relaxing moves the nearest atoms: 3 S by 0.04 to 0.27 Å inwards. The only distance that shortens by 0.4 Å or more, to under 3.6 Å, is Li–S, from 3.86 to 3.34 Å.", "The crystal's gap in r²SCAN is 2.72 eV, and the vacancy leaves 1.0 empty states in it, about 0.4 eV above the valence band.", "A learned potential (PET-OMat) gave DFT its first guesses. It also pushed the atoms around this vacancy to look for other minima, and the lowest that it reached in that way led DFT to the same energy as another starting structure. From the undistorted crystal, DFT reached the same energy. Also relaxed: Li4 from its first guess, 0.04 eV higher (its largest move is Li's 0.34 Å); Li4 from a pushed guess, 0.08 eV higher (its largest move is Li's 1.32 Å and its shortest new contact is Li–S at 2.63 Å); Li3 from a pushed guess, 0.08 eV higher (its largest move is Li's 1.80 Å and its shortest new contact is Li–S at 2.47 Å); Li6 from its first guess, 0.11 eV higher; Li2, 0.11 eV higher; Li3 from its first guess, 0.13 eV higher; Li1, 0.13 eV higher; Li6 from a pushed guess, 0.13 eV higher.", "The remaining notes are on the crystal's structure and ground state.", "The competing phase LiI in space group P6_3mc has its ions in tetrahedra, and isn't the usual form, which is rock salt.", "Learned potentials relaxed some other structures of this formula and put them higher, and DFT didn't calculate them, so one may still be lower."]}, "run_times": {"this_property": ["The learned potential PET-OMat, relaxations of a supercell with a vacancy (77 atoms, 6 defect positions): 3.1 min on 16 vCPUs (AMD EPYC).", "r²SCAN relaxation in a fixed cell, 35 runs (5 k-points): from 21 s (77 atoms, 5 steps) to 78 s (77 atoms, spin-polarised, 8 steps) on 16 vCPUs (AMD EPYC), summing to 26 min.", "r²SCAN single point, 58 runs: from 15 s (26 atoms, 54 k-points) to 2.3 min (77 atoms, 18 k-points, spin-polarised) on 16 vCPUs, summing to 37 min.", "r²SCAN single point (26 atoms, 15 k-points): 14 s on 4 vCPUs (AMD EPYC).", "Together these used 18 vCPU-hours.", "Its runs, timed or not, include those on the perfect crystal, but not any shared ones behind its element's energy."]}}